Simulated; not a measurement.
{"formula": "KNaSO4", "space_group": "P3m1", "property": "spontaneous polarisation and its reversal", "method": {"name": "r²SCAN, by the Berry phase along a path from a relaxed non-polar structure, at 0 K", "program": "The DFT code, with our own scripts for that structure, the path, the branch and the barrier", "known_error": "The error of these figures isn't known, since our tests against measurement counted no such run."}, "notes": ["References were sought only in the crystal's primitive cell. An antipolar order that needs a larger cell wasn't tried, and could lie far lower, even below the crystal.", "The search can miss a real ferroelectric, as in our tests it did NaNO₂, which reverses by turning its groups.", "The remaining notes are on the crystal's structure and ground state.", "The gap in r²SCAN is typically 20 to 30% too narrow, by our tests."], "caution": "Some of these results are doubtful; see the notes after them.", "values": {"spontaneous_polarisation_μC_per_cm2": null, "switching_barrier_upper_bound_meV_per_atom": null, "polar_well_depth_upper_bound_meV_per_atom": null, "ideal_switching_field_upper_bound_MV_per_cm": null}, "structure": {"cell": {"a": 5.581, "c": 7.16}, "sites": [["K", "1a", 0, 0, 0], ["K", "1b", "1/3", "2/3", 0.3328], ["Na", "1a", 0, 0, 0.4988], ["Na", "1c", "2/3", "1/3", 0.7011], ["S", "1b", "1/3", "2/3", 0.7718], ["S", "1c", "2/3", "1/3", 0.2258], ["O", "1b", "1/3", "2/3", 0.9756], ["O", "1c", "2/3", "1/3", 0.0205], ["O", "3d", 0.1891, 0.8109, 0.6981], ["O", "3d", 0.8107, 0.1893, 0.2984]], "relaxed_in": "r²SCAN", "starting_structure": "a calculated one from the Materials Project"}, "ground_state": {"method": "r²SCAN", "program": "dft", "energy_above_hull_meV_per_atom": 14, "magnetic_order": "none"}, "notes_on_the_results": {"notes": ["This run failed a check, so its figures are only in these notes, as calculated, and aren't given as values. The route that was found is so long and so high that it says little of the crystal's own polarisation.", "The polarisation came out as 3.0 μC/cm², along +c. The polarisation is the change from the reference, a non-polar structure halfway to the reversed crystal, on the one branch that the Berry phase follows over 10 points of a path from there to the crystal, which are interpolated and not relaxed. It is the charge that this route carries, and one that moves other atoms, or turns whole molecules, can give another size or the opposite sign.", "Relaxed with its symmetry held, the reference has space group P-1, and came out 201 meV per atom above the crystal.", "With its own axes and origin, it has a = 5.854 Å, b = 5.904 Å, c = 6.59 Å, alpha = 99.39°, beta = 110.98° and gamma = 97.25°, with K at 1a (0, 0, 0), K at 1g (0, 0.5, 0.5), Na at 1b (0, 0, 0.5), Na at 1d (0.5, 0, 0), S at 2i (0.3602, 0.6551, 0.2048), O at 2i (0.2304, 0.7843, 0.3299), O at 2i (0.2426, 0.6709, 0.9667), O at 2i (0.3432, 0.4117, 0.2279) and O at 2i (0.373, 0.2201, 0.7131).", "From the reference to the crystal, the crystal's sites move along the polarisation by K1 +0.01, K2 −1.18, Na1 0.00, Na2 +1.45, S1 −0.51, S2 +0.52, O1 −0.79, O2 +0.79, O3 −0.39 and O4 +0.40 Å, measured from the mean of the O atoms. The largest shift in any direction is 2.17 Å, of Na.", "Barrier to reversal: 201 meV per atom, since the reference is the top of the path. Another route could be easier.", "Ideal switching field: 994 MV/cm, from the path's steepest slope of the energy against the polarisation, with the whole crystal turning over at once. Real crystals switch at far lower fields, by moving the walls between domains, if they don't break down first.", "The path has a gap at every point that was calculated, and the reference's is 4.61 eV.", "The search found only far references, which take a large shear, or a shift of over 1.2 Å for some atom or 0.56 Å as a root mean square. A real crystal may well not switch by so long a route."]}, "run_times": {"this_property": ["The learned potential PET-OMat, screening of polarisation-switching paths (14 atoms, 2 paths): 46 s on 4 vCPUs (AMD EPYC).", "r²SCAN relaxation, 3 runs (14 atoms, 48 k-points): from 10 s (2 steps) to 18 s (12 steps) on 16 vCPUs (Intel Xeon), summing to 39 s.", "r²SCAN relaxation (14 atoms, 48 k-points, 15 steps): 24 s on 4 vCPUs (AMD EPYC).", "r²SCAN single point, 2 runs (14 atoms): 13 s (192 k-points) and 20 s (240 k-points) on 16 vCPUs (Intel Xeon).", "r²SCAN single point with band energies (14 atoms, 48 k-points, bands at 203 k-points): 22 s on 16 vCPUs (Intel Xeon).", "r²SCAN single point with band energies (14 atoms, 48 k-points, bands at 25 k-points): 9 s on 4 vCPUs (AMD EPYC).", "r²SCAN single point with Berry-phase polarisation, 9 runs (14 atoms, 5×5×5 k-mesh): 12 to 20 s each on 16 vCPUs (Intel Xeon), summing to 2.4 min.", "r²SCAN single point with Berry-phase polarisation (14 atoms, 5×5×5 k-mesh): 7 s on 4 vCPUs (AMD EPYC).", "Together these used 69 vCPU-minutes."]}}